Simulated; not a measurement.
{"formula": "V4AlC3", "space_group": "P6_3/mmc", "property": "relaxed structure and formation energy", "method": {"name": "r²SCAN", "program": "dft", "known_error": "On alloys and other crystals with few anions or none in our tests, it missed measured formation enthalpies by 0.05 eV per atom and volumes by 1.5% on average. Its competing phases and elements may have used any of our builds. Put on one zero, their energies agreed within 0.13 meV per atom in nine of ten, but about one magnetic run in fifty ended in another state."}, "notes": ["A learned potential took the relaxation's first steps, and DFT finished it. No distortion of lower symmetry was looked for, except any that an order of spins or orbitals brings, so the crystal may be unstable against one.", "The hull is built from a list of measured and predicted phases of these elements, in the same method. Most of those were relaxed by a learned potential and then loosely by DFT, which in a few left the potential's cell as it was.", "In our tests the cohesive energies of 22 transition metals missed by 0.4 eV per atom on average, and a compound carries its elements' errors in proportion.", "The states at the Fermi level are averaged over about 0.1 eV.", "A label such as V1 counts that element's sites, in the structure's order.", "The formation energy is relative to bcc V, fcc Al and graphite.", "Our list of phases has no other structure of this formula, so none was compared.", "The relaxed crystal is itself among the listed phases, one from the Materials Project."], "values": {"formation_energy_eV_per_atom": -0.607, "energy_above_hull_meV_per_atom": 13, "cohesive_energy_eV_per_atom": 6.25, "band_gap_eV": 0.0, "states_at_fermi_level_per_eV_per_atom": 0.39, "unenhanced_sommerfeld_coefficient_mJ_per_K2_per_mol_of_atoms": 0.92, "density_g_per_cm3": 5.33, "volume_Å3_per_atom": 10.39, "magnetic_order": "none", "dimensions_of_bonding": 3, "is_polar": false, "nearest_neighbours_Å": {"V–C": 1.98, "V–Al": 2.74}, "neighbours": {"V1": "3 C at 1.98 Å, 3 Al at 2.74 Å and 9 V (3 at 2.83 and 6 at 2.91 Å)", "V2": "6 C (3 at 2.07 and 3 at 2.08 Å) and 12 V (3 at 2.83, 6 at 2.91 and 3 at 2.98 Å) [VC₆ octahedron]", "Al": "6 V at 2.74 Å and 6 Al at 2.91 Å [anticuboctahedron]", "C1": "6 V at 2.08 Å", "C2": "6 V (3 at 1.98 and 3 at 2.07 Å)"}, "lowest_mixture_of_other_formulas": [{"formula": "V12Al3C8", "space_group": "P6_3/mcm", "share_of_atoms": 0.733, "formation_energy_eV_per_atom": -0.636, "structure_is_from": "the Materials Project"}, {"formula": "V6C5", "space_group": "P3_112", "share_of_atoms": 0.216, "formation_energy_eV_per_atom": -0.662, "structure_is_from": "the Materials Project"}, {"formula": "Al4C3", "space_group": "R-3m", "share_of_atoms": 0.051, "formation_energy_eV_per_atom": -0.22, "structure_is_from": "the Materials Project"}], "energy_above_that_mixture_meV_per_atom": 13}, "measured": ["Measured: density 5.16 g/cm³ (theoretical density from lattice parameters)."], "structure": {"cell": {"a": 2.907, "c": 22.715}, "sites": [["V", "4e", 0, 0, 0.1545], ["V", "4f", "1/3", "2/3", 0.0543], ["Al", "2c", "1/3", "2/3", 0.25], ["C", "2a", 0, 0, 0], ["C", "4f", "1/3", "2/3", 0.6078]], "relaxed_in": "r²SCAN", "before_relaxation": {"source": "a calculated one from the Materials Project", "space_group": "P6_3/mmc", "cell": {"a": 2.923, "c": 22.815}, "sites": [["V", "4e", 0, 0, 0.1544], ["V", "4f", "1/3", "2/3", 0.0544], ["Al", "2c", "1/3", "2/3", 0.25], ["C", "2a", 0, 0, 0], ["C", "4f", "1/3", "2/3", 0.6076]]}}, "notes_on_the_results": {"notes": ["Through its 3 C, V1 shares edges with 3 V, and corners with 9 V (V–C–V 94 to 176°). Through its 6 C, V2 shares edges with 12 V, and corners with 6 V (V–C–V 176 to 180°). That count leaves out Al.", "No lower state came from starting with parallel or opposed spins."]}, "run_times": {"relaxation_and_ground_state": ["The learned potential PET-OMat, first guess at the structure, which DFT may not use (16 atoms): 9 s on 4 vCPUs (Intel Xeon).", "r²SCAN single point, 8 runs (16 atoms): from 7 s (64 k-points, spin-polarised) to 28 s (288 k-points, spin-polarised, light settings) on 4 vCPUs, summing to 2.6 min.", "r²SCAN single point (16 atoms, 288 k-points, spin-polarised, light settings): 6 s on 16 vCPUs (AMD EPYC 9R14).", "r²SCAN single point, 2 runs (spin-polarised, light settings): 3 s (16 atoms, 288 k-points) and 3 s (32 atoms, 144 k-points) on one H100 GPU.", "r²SCAN relaxation (16 atoms, 338 k-points, 7 steps): 18 s on 4 vCPUs (Intel Xeon 6975P-C).", "r²SCAN single point with band energies (16 atoms, 392 k-points, bands at 136 k-points): 26 s on 4 vCPUs (Intel Xeon Platinum 8488C).", "Together these used 15 vCPU-minutes and 6 s of an H100."]}}